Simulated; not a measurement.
{"formula": "EuTiV2O8", "space_group": "C2", "property": "Mössbauer parameters", "of": {"nucleus": "151Eu"}, "method": {"name": "r²SCAN", "program": "dft", "known_error": "In our tests its isomer shifts missed 26 measured ones by 1.3 mm/s on average, of a range of 14."}, "notes": ["The parameters are for atoms at rest. Velocities are for the γ ray of 21.54 keV. The coupling is eQVzz, for the ground level's tabulated quadrupole moment Q of +903 mb (Stone, IAEA, INDC(NDS)-0833, 2021).", "The isomer shift is against EuF₃, from the density at the nucleus by a straight line that is fitted to the measured shifts of 26 sites. It spreads the shifts of Eu(II) about half as widely again as they are measured. For Eu(III) it has held only in oxides and a fluoride. Beside Cl and Br, r²SCAN left that ion partly divalent, and its shift 4 mm/s too low. We haven't compared this nucleus's calculated couplings with measured ones.", "Spin–orbit coupling is left out, which can move the gradients at and beside Eu. In our tests it moved some heavy elements' by next to nothing, and Bi's in Bi₂Se₃ by over half.", "The gradients are those of the magnetic state, whose order, uneven filling of the orbitals or slight distortion can give a site a gradient or an asymmetry that the structure's symmetry forbids.", "In a metal, Eu that is really trivalent or of intermediate valence can come out too nearly divalent, with a shift that is several mm/s too low.", "Where the asymmetry is near 1, the signs and Vzz's axis say little.", "The remaining notes are on the crystal's structure and ground state.", "r²SCAN puts Eu's filled 4f levels too high, which narrows the gap of a compound of divalent Eu or closes it, and its volume can be 5% too small.", "Without a U, r²SCAN can turn an insulating oxide or halide with moments into a metal.", "r²SCAN can choose the wrong magnetic order in a metal."], "caution": "The crystal's structure or ground state is in some doubt; see the notes after the results.", "values": {"sites": {"Eu": {"isomer_shift_mm_per_s": -9.8, "quadrupole_coupling_mm_per_s": 21.05, "Vzz_1e21_V_per_m2": 16.7, "asymmetry": 0.92, "Vzz_axis": "along b"}}}, "structure": {"cell": {"a": 8.488, "b": 5.64, "c": 7.004, "beta": 91.41}, "sites": [["Eu", "2a", 0, 0, 0], ["Ti", "2b", 0, 0.987, 0.5], ["V", "4c", 0.1337, 0.4876, 0.2774], ["O", "4c", -0.0192, 0.23, 0.7013], ["O", "4c", 0.024, 0.7515, 0.294], ["O", "4c", 0.2123, 0.4772, 0.0633], ["O", "4c", 0.2245, 0.9865, 0.5492]], "relaxed_in": "r²SCAN", "starting_structure": "a calculated one from the Open Quantum Materials Database"}, "ground_state": {"method": "r²SCAN", "program": "dft", "energy_above_hull_meV_per_atom": 23, "magnetic_order": "ferromagnetic", "kind_of_order_is_decided_in_this_method": false}, "notes_on_the_results": {"notes": ["No hyperfine field is given, since in our tests at Eu and Gd its contact part was 3 to 8 times the whole measured field.", "The remaining notes are on the crystal's structure and ground state.", "The crystal's relaxation moved far from the starting structure.", "The magnetic order is undecided, since the lowest states are too close to rank with confidence."]}, "run_times": {"this_property": ["r²SCAN single point with electric field gradients, 2 runs (12 atoms, spin-polarised): 1.9 min (576 k-points) and 3.9 min (1,152 k-points) on 16 vCPUs (Intel Xeon)."]}}